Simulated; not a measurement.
{"formula": "HoCuIn", "space_group": "P-62m", "property": "Bader charges", "method": {"name": "r²SCAN, with Bader's analysis of the density", "program": "our DFT code", "known_error": "In our tests on ten compounds of lanthanides with 4f in the core, our DFT code's charge on the lanthanide was 0.03 to 0.08 e higher than VASP's, and no other element's differed by more."}, "notes": ["Sites are numbered by element in the order of the structure's list, and are given only where an element's atoms differ by 0.05 e or more.", "A Bader charge is not an oxidation state: in a salt it's usually smaller, and in an alloy it also counts how the atoms share the space.", "Our own script averages the atoms' charges, and gives any maximum of the density on a bond between two like atoms of a non-metal or metalloid to those atoms.", "Electrons between the atoms, as in an electride, count as an atom's unless the density has a maximum there.", "The remaining notes are on the crystal's structure and ground state.", "Ho is calculated as trivalent, with its 4f electrons held in the core, so their moment and levels are left out. Its PAW file is pslibrary's, regenerated with an added f projector that was set by agreement with VASP."], "structure": {"cell": {"a": 7.445, "c": 3.84}, "sites": [["Ho", "3f", 0.4097, 0, 0], ["Cu", "1a", 0, 0, 0], ["Cu", "2d", "1/3", "2/3", 0.5], ["In", "3g", 0.7439, 0, 0.5]], "relaxed_in": "r²SCAN", "starting_structure": "a calculated one from the Materials Project"}, "values": {"mean_charges_e": {"Ho": 1.5, "Cu": -1.02, "In": -0.48}, "charges_of_unlike_sites_e": {"Cu1": -0.75, "Cu2": -1.16}, "mean_basin_volumes_Å3": {"Ho": 17.3, "Cu": 19.9, "In": 24.2}}, "ground_state": {"method": "r²SCAN", "program": "our DFT code", "energy_above_hull_meV_per_atom": 0, "magnetic_order_without_4f_moments": "none"}, "run_times": {"this_property": ["Our DFT code, r²SCAN single point with Bader charges (9 atoms, 637 k-points): 53 s on 4 vCPUs (AMD EPYC)."]}}